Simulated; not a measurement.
{"formula": "Y2Ag3ScS6", "space_group": "C2/m", "property": "electronic permittivity and Born charges", "method": {"name": "HSE06 perturbation theory, with the ions held, on the structure from r²SCAN", "program": "dft", "known_error": "In our tests of HSE06 on 19 crystals without moments, the electronic permittivity was typically 2% from the measured one, and at worst 35% too low."}, "notes": ["The indices and the reflectance, at normal incidence, hold well below the gap and above the vibrations, and the polarisability is by Clausius and Mossotti's relation. A single permittivity is a mean over directions, and the single index and the reflectance follow from the mean electronic permittivity. The principal indices are listed lowest first, and the birefringence is their spread.", "Tensors have x along a and y in the plane of a and b, and a Born tensor is that of the atom at its site's listed position, with a row for each direction of the field. An element's sites are numbered in the structure's order.", "The remaining notes are on the crystal's structure and ground state.", "r²SCAN puts Cu's and Ag's filled d levels too high, so such a compound's gap is typically 0.6 to 1.1 eV too narrow, and can close."], "caution": "Some of these results are doubtful; see the notes after them.", "structure": {"cell": {"a": 15.655, "b": 3.93, "c": 8.898, "beta": 104.52}, "sites": [["Ag", "2a", 0, 0, 0], ["Ag", "4i", 0.332, 0, 0.706], ["Y", "4i", 0.3379, 0, 0.1757], ["Sc", "2c", 0, 0, 0.5], ["S", "4i", 0.1584, 0, 0.0422], ["S", "4i", 0.1689, 0, 0.6191], ["S", "4i", 0.4871, 0, 0.6903]], "relaxed_in": "r²SCAN", "starting_structure": "a calculated one from the Alexandria database"}, "values": {"electronic_permittivity": 6.11, "refractive_index": 2.47, "principal_refractive_indices": [2.411, 2.416, 2.583], "birefringence": 0.172, "reflectance_below_the_gap": 0.18, "electronic_polarisability_Å3_per_formula_unit": 39.8, "electronic_permittivity_tensor": [[6.46, 0, 0.37], [0, 5.84, 0], [0.37, 0, 6.03]], "born_charges_e": [{"site": "Ag1", "mean": 1.01, "tensor": [[0.96, 0, -0.05], [0, 0.77, 0], [0.04, 0, 1.3]]}, {"site": "Ag2", "mean": 1.14, "tensor": [[1.12, 0, -0.04], [0, 0.94, 0], [-0.05, 0, 1.37]]}, {"site": "Y", "mean": 3.75, "tensor": [[3.48, 0, 0.77], [0, 4.07, 0], [0.66, 0, 3.7]]}, {"site": "Sc", "mean": 3.85, "tensor": [[3.45, 0, 0.66], [0, 4.33, 0], [1.13, 0, 3.77]]}, {"site": "S1", "mean": -2.45, "tensor": [[-2.23, 0, -0.35], [0, -2.51, 0], [-0.25, 0, -2.6]]}, {"site": "S2", "mean": -2.41, "tensor": [[-2.42, 0, -0.49], [0, -2.38, 0], [-0.67, 0, -2.43]]}, {"site": "S3", "mean": -2.47, "tensor": [[-2.16, 0, -0.19], [0, -2.66, 0], [-0.28, 0, -2.58]]}]}, "ground_state": {"method": "r²SCAN", "program": "dft", "energy_above_hull_meV_per_atom": 38, "magnetic_order": "none"}, "notes_on_the_results": {"notes": ["Those differ slightly, which adds to the error of any difference between the runs, and can by itself fail a check.", "The field's k-mesh was a little too coarse. So HSE06's response is corrected by two thirds of the change that r²SCAN shows from that mesh to a converged one, since HSE06's electronic permittivity changed by about that share in our tests. Uncorrected, the mean electronic permittivity is 6.00.", "The structure's stability wasn't tested in HSE06. In r²SCAN a vibration at Γ is imaginary, at 34i cm⁻¹.", "The remaining notes are on the crystal's structure and ground state.", "The crystal's relaxation moved far from the starting structure."]}, "run_times": {"this_property": ["HSE06 single point (12 atoms, 25 k-points): 15 s on 16 vCPUs (Intel Xeon).", "HSE06 DFPT permittivity and Born charges with their ground state (12 atoms, 25 k-points): 10 min on 16 vCPUs (AMD EPYC).", "r²SCAN DFPT permittivity and Born charges with their ground state (12 atoms, 25 k-points): 35 s on 16 vCPUs (AMD EPYC).", "r²SCAN DFPT permittivity and Born charges with their ground state (12 atoms, 60 k-points, further k-points of its own for the field's response): 24 s on 16 vCPUs (AMD EPYC).", "Together these used 3.0 vCPU-hours."]}}